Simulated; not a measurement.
{"formula": "PbB4O7", "space_group": "Pmn2_1", "property": "relaxed structure and ground state", "method": {"name": "HSEsol", "program": "dft", "in_general": "The crystal is relaxed with density functional theory in a plane-wave PAW code, using HSEsol, a hybrid of PBEsol with a quarter of exact exchange at short range, with spin. DFT starts from a learned potential's guess (PET-MAD or PET-OMat) where that lies near the starting structure, and from the starting structure too where the guess goes far. A few collinear magnetic orders are tried wherever a moment survives, and the relaxation keeps the starting symmetry unless such an order lowers it. All this is at 0 K, for perfectly ordered crystals, without zero-point energy, spin–orbit coupling, a Hubbard U or long-range dispersion forces. Here r²SCAN relaxes each crystal first and searches its magnetic orders. HSEsol then relaxes it again on a coarser k-mesh, and its energy is corrected to the usual mesh by the change that r²SCAN shows between the two. In HSE06, where we tested it, that leaves an error of about 2 meV per atom in an insulator, and up to 20 in a metal. Where both functionals give a crystal no moments and a gap of over 0.15 eV, and r²SCAN shows that the coarser mesh displaces its structure, that is corrected in the same way.", "caveats": ["Spin–orbit coupling, which is left out, may narrow this gap. In our tests on 186 insulators with lead, pooled over methods from PBE and r²SCAN to hybrids and G₀W₀, it took 0.3 eV off the gap in the median, and up to 1.4.", "HSEsol keeps HSE06's screening length, which HSE06's authors chose partly by its agreement with 13 solids' measured band gaps, and this crystal may have been among them."]}, "structure": {"cell": {"a": 10.78, "b": 4.423, "c": 4.212}, "sites": [["Pb", "2a", 0, 0.196, 0], ["B", "4b", 0.1222, 0.6747, 0.4911], ["B", "4b", 0.2486, 0.8239, 0.9653], ["O", "2a", 0, 0.7658, 0.3831], ["O", "4b", 0.1365, 0.7306, 0.8241], ["O", "4b", 0.1443, 0.3605, 0.4176], ["O", "4b", 0.2196, 0.8716, 0.3194]], "relaxed_in": "HSEsol", "starting_structure": "a measured one from the Crystallography Open Database", "before_relaxation": {"space_group": "Pmn2_1", "cell": {"a": 10.86, "b": 4.463, "c": 4.251}, "sites": [["Pb", "2a", 0, 0.1984, 0], ["B", "4b", 0.1224, 0.675, 0.4932], ["B", "4b", 0.2479, 0.82, 0.9652], ["O", "2a", 0, 0.765, 0.3842], ["O", "4b", 0.1361, 0.73, 0.8252], ["O", "4b", 0.1448, 0.362, 0.4182], ["O", "4b", 0.2195, 0.872, 0.3182]]}}, "values": {"volume_Å3_per_atom": 8.37, "density_g_per_cm3": 5.99, "formation_energy_eV_per_atom": -2.423, "band_gap_eV": 5.52, "least_direct_gap_eV": 6.23, "magnetic_order": "none"}, "measured": ["Measured at 293 K: a = 10.860 Å, b = 4.463 Å and c = 4.251 Å (Corker and Glazer, Acta Crystallographica B, 1996; COD 2101476). The relaxed volume is 2.5% smaller. In the measured cell, the relaxed fractional coordinates put every atom within 0.02 Å of its measured place."], "notes_on_the_results": {"notes": ["Relaxed PbB₄O₇: space group Pmn2_1, 24 atoms in the primitive cell, 8.37 Å³ per atom, 5.99 g/cm³", "Neighbours: Pb has 14 O at 2.46 to 3.13 Å [1 more O at 3.22 Å]. B1 and B2 have 4 O at 1.41 to 1.54 Å. O1 has 2 B at 1.45 Å (130° apart) and 1 Pb at 2.49 Å. O2 has 2 B at 1.41 and 1.43 Å (124° apart) and 2 Pb at 2.64 and 2.88 Å. O3 has 2 B at 1.43 and 1.44 Å (131° apart) and 2 Pb at 2.46 and 2.99 Å. O4 has 3 B (1 at 1.52 and 2 at 1.54 Å). The shortest Pb–B distance is 3.15 Å.", "Formation energy: −2.423 eV per atom, from fcc Pb (space group Fm-3m), α-rhombohedral B (space group R-3m) and O₂ molecules.", "Magnetism: no moments.", "r²SCAN had relaxed the crystal to 8.57 Å³ per atom.", "Band gap (HSEsol): 5.52 eV, indirect, from the zone-boundary point k = (0, 0.5, 0) to Γ. The least direct gap is 6.23 eV, at Γ. Spin–orbit coupling, which is left out, may narrow this gap. In our tests on 186 insulators with lead, pooled over methods from PBE and r²SCAN to hybrids and G₀W₀, it took 0.3 eV off the gap in the median, and up to 1.4. On this structure r²SCAN's gap is 4.84 eV, and its least direct gap is 5.53 eV. Here k is in the reciprocal axes of the conventional cell."]}, "run_times": {"this_calculation": ["r²SCAN single point, 4 runs (24 atoms): from 5 s (18 k-points) to 30 s (196 k-points) on 4 vCPUs (AMD EPYC), summing to 79 s.", "r²SCAN relaxation (24 atoms, 60 k-points, 5 steps): 7 s on 16 vCPUs (AMD EPYC).", "HSEsol relaxation (24 atoms, 18 k-points, 5 steps): 5.4 min on 16 vCPUs (AMD EPYC).", "r²SCAN single point with band energies (24 atoms, 60 k-points, bands at 80 k-points): 13 s on 16 vCPUs (Intel Xeon).", "r²SCAN single point with band energies (24 atoms, 60 k-points, bands at 8 k-points): 12 s on 4 vCPUs (AMD EPYC).", "HSEsol single point with band energies (24 atoms, 36 k-points, bands at 2 k-points): 55 s on 16 vCPUs (Intel Xeon).", "Together these used 1.9 vCPU-hours."]}}